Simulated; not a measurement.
{"formula": "Rb2Cd3ScF12", "space_group": "R-3m", "property": "band gap", "method": {"name": "HSE06, without phonons or spin–orbit coupling", "program": "dft", "known_error": "In our tests HSE06 and r²SCAN disagreed on which magnets are half-metals, as on Co₂MnSi and Co₂FeSi, and we have no test of one spin's gap against measurement."}, "notes": ["HSE06 exaggerates a metal's splitting of the spins, and can make a half-metal of one that really has no such gap, or no moments.", "The calculation keeps the crystal's symmetry, so it could miss a gap that needs orbitals or charges to order, or atoms to pair.", "The remaining notes are on the crystal's structure and ground state.", "r²SCAN can give a metal moments that are too large, or that the real one lacks, and can choose the wrong order."], "caution": "The crystal's structure or ground state is in some doubt; see the notes after the results.", "values": {"band_gap_eV": 0.0, "gap_of_one_spin_eV": 6.6, "sizes_of_the_largest_moments_within_atomic_spheres_μB": {"F": 0.13}}, "structure": {"cell": {"a": 7.73, "c": 19.563}, "sites": [["Rb", "6c", 0, 0, 0.3891], ["Cd", "9d", 0.5, 0, 0.5], ["Sc", "3a", 0, 0, 0], ["F", "18h", 0.1245, 0.8755, 0.9426], ["F", "18h", 0.1397, 0.8603, 0.1963]], "relaxed_in": "r²SCAN", "starting_structure": "a calculated one from the Alexandria database"}, "ground_state": {"method": "r²SCAN", "program": "dft", "energy_above_hull_meV_per_atom": 78, "band_gap_eV": 0.0, "magnetic_order": "ferromagnetic", "kind_of_order_is_decided_in_this_method": false}, "notes_on_the_results": {"notes": ["The bands touch, cross or nearly do, so any gap is under 0.05 eV.", "The band edges aren't followed once the gap has closed, so how far the bands overlap or have crossed is unknown.", "It is a half-metal in HSE06: the majority spin has a gap of 6.60 eV, with the Fermi level about 0.5 eV above the gap's lower edge.", "In r²SCAN it isn't a half-metal.", "The remaining notes are on the crystal's structure and ground state.", "The magnetic order is undecided, since a rougher run with opposed spins, which are slight within the atomic spheres, ended near or below parallel spins and wasn't followed up.", "The crystal's carriers and moments are those of holes in its anions' p bands. A functional without exact exchange spreads such holes too far, and so can a hybrid on the same symmetric structure. A real crystal would probably trap them, on single anions or in bonds between two, and not be a magnetic metal."]}, "run_times": {"this_property": ["HSE06 single point with band energies, 3 runs (18 atoms, 4×4×4 k-mesh, spin-polarised): from 1.9 min (bands at 2 k-points) to 2.8 min (bands at 15 k-points) on 16 vCPUs (Intel Xeon), summing to 7.1 min."]}}